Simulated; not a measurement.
{"formula": "ScRhSn2", "space_group": "Cmcm", "property": "orbital make-up of the electronic states", "method": {"name": "r²SCAN, with Löwdin's projections of the states", "program": "our DFT code", "known_error": "In our tests on 61 crystals, our DFT code and VASP agreed within 0.05 eV on a centre and 1 point on a share nine times in ten, but another choice of orbitals often changes a share by 10 to 60% of itself, and typically moves a centre by 0.1 eV, or by 0.3 for an early metal's d and 0.7 for a metal's p."}, "notes": ["Our DFT code projects the states on free atoms' orbitals, made orthogonal by Löwdin's method, and our own script averages over energy, so counts and shares are approximate.", "A shell's centre is the mean energy of the middle 80% of its filled states, over all its element's atoms, and its marks are the means around their 10% and 90% points. Its count includes its share of the bonds, so a formally empty shell has one too.", "Energies are from the Fermi level, and states are counted down to −12 eV, or −17 for Sc 3d, Sn 5s and Sn 5p. A shell may have gaps between its marks, so its centre is a mean and needn't be a level. Weight in a distant band can pull a mark far out, and the centre too.", "Densities of states are of both spins, and are converged to about 5%, except beside narrow peaks and in dips. Those at the Fermi level are averaged over about 0.1 eV, so beside a steep edge they take in its tail.", "The rest of the states lies in shells that aren't named, such as most elements' outer s, or in no orbital, as between the atoms. Most metals' empty p shells aren't projected on, so their neighbours' counts and shares take in part of that weight.", "The d shell of Sc is wide enough to take in part of the neighbours' states, so its weight in the filled states and at the Fermi level can be too high.", "These states are calculated without spin–orbit coupling, which would split Sn 5p.", "The remaining notes are on the crystal's structure and ground state.", "r²SCAN puts grey tin, the reference for Sn, about 0.1 eV per atom too far below white tin, the metal (against the real difference in Mehl et al., arXiv:2010.07168). So a metal's formation energy can be about 0.1 eV too high for each Sn atom, as our fit to measured intermetallics also finds, with a wide scatter. That changes its energy above the hull only where elemental Sn is a competing phase."], "values": {"filled_shells": {"Sc 3d": {"electrons_per_atom": 1.8, "centre_eV": -2.09, "lower_mark_eV": -5.9, "upper_mark_eV": -0.3}, "Rh 4d": {"electrons_per_atom": 8.5, "centre_eV": -2.9, "lower_mark_eV": -4.7, "upper_mark_eV": -1.4}, "Sn 5s": {"electrons_per_atom": 1.4, "centre_eV": -8.18, "lower_mark_eV": -10.4, "upper_mark_eV": -3.3}, "Sn 5p": {"electrons_per_atom": 2.8, "centre_eV": -3.69, "lower_mark_eV": -7.5, "upper_mark_eV": -1.1}}, "states_at_the_fermi_level_per_eV_per_atom": 0.46, "mean_states_per_eV_per_atom_in_ranges_from_the_fermi_level": {"−1.5 to 0 eV": 0.48, "−0.3 to 0 eV": 0.44, "0 to 0.3 eV": 0.46, "0 to 1.5 eV": 0.68}, "shares_at_the_fermi_level_percent": {"Sc 3d": 40, "Rh 4d": 24, "Sn 5p": 23, "Sn 5s": 8, "the rest": 5}, "states_at_the_fermi_level_per_eV_per_atom_of_its_element": {"Sc 3d": 0.74, "Rh 4d": 0.44, "Sn 5s": 0.069, "Sn 5p": 0.21}}, "structure": {"cell": {"a": 4.311, "b": 10.609, "c": 7.114}, "sites": [["Sc", "4c", 0, 0.0701, 0.25], ["Rh", "4c", 0, 0.8056, 0.25], ["Sn", "8f", 0, 0.3623, 0.0363]], "relaxed_in": "r²SCAN", "starting_structure": "a calculated one from the Alexandria database"}, "ground_state": {"method": "r²SCAN", "program": "our DFT code", "energy_above_hull_meV_per_atom": 45, "magnetic_order": "none"}, "notes_on_the_results": {"notes": ["Within 1.5 eV of the Fermi level the density of states, per eV and atom and averaged over about 0.1 eV, is highest (1.10) at +1.45 eV. Within 1.5 eV of the Fermi level it is lowest (0.31) at −0.50 eV."]}, "run_times": {"this_property": ["Our DFT code, r²SCAN single point with density of states (8 atoms, 405 k-points, 2,601-point k-mesh for the density of states): 25 s on 16 vCPUs (AMD EPYC)."]}}